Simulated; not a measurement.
{"formula": "Ag3RhF6", "space_group": "C2/m", "property": "phonon spectrum", "method": {"name": "harmonic phonons by finite displacements in r²SCAN", "program": "Our DFT code for the forces and phonopy 4.13 for the interpolation, with our own scripts for the force constants and sums", "known_error": "In our tests of r²SCAN, 11 of 136 crystals with a measured structure had an imaginary mode, and in 7 crystals whose lowest mode was at 20i to 73i cm⁻¹, VASP's lay within 9 cm⁻¹ of it."}, "notes": ["The force constants are from frozen waves at 6 distinct wavevectors, on a superlattice that is at least 11 Å across.", "The LO–TO splitting is from Born charges and ε∞ found by perturbation theory in our DFT code with r²SCAN.", "The optical frequencies at Γ are without the shift of the longitudinal modes.", "The zone's boundary is listed only where a wave doubles the cell.", "The dispersion's lines are in the reciprocal axes of the conventional cell, and run from Γ up to the wave that doubles the primitive cell. A point with * is interpolated, which is least sure for the lowest branches, and can make a real mode imaginary. At ζ = 0 the longitudinal modes have their shift for that direction.", "A negative frequency is an imaginary one.", "Wavevectors q are in the reciprocal axes of the conventional cell.", "The remaining notes are on the crystal's structure and ground state.", "r²SCAN puts Cu's and Ag's filled d levels too high, so such a compound's gap is typically 1 to 2 eV too narrow, and can close."], "caution": "Some of these results are doubtful; see the notes after them.", "structure": {"cell": {"a": 9.746, "b": 5.559, "c": 6.318, "beta": 126.3}, "sites": [["Ag", "2a", 0, 0, 0], ["Ag", "4i", 0.3005, 0, 0.8139], ["Rh", "2d", 0, 0.5, 0.5], ["F", "4i", 0.2717, 0, 0.4261], ["F", "8j", 0.0796, 0.2585, 0.7804]], "relaxed_in": "r²SCAN", "starting_structure": "a calculated one from the Alexandria database"}, "values": {"has_imaginary_modes": true, "most_imaginary_frequency_cm-1": -49, "most_imaginary_at": "q = (1, 0, 1/2)", "highest_frequency_cm-1": 553, "optical_frequencies_at_gamma_cm-1": [54, 60, 64, 77, 77, 82, 95, 108, 115, 115, 171, 189, 198, 209, 209, 227, 248, 252, 263, 286, 320, 479, 485, 488, 492, 506, 515], "highest_longitudinal_frequency_at_gamma_cm-1": 553, "frequencies_at_zone_boundary_cm-1": {"q = (1, 0, 1/2)": [-49, 36, 49, 50, 57, 64, 81, 91, 95, 102, 103, 113, 120, 147, 190, 192, 196, 221, 231, 246, 248, 285, 292, 315, 484, 490, 491, 492, 515, 533], "q = (0, 0, 1/2)": [-38, 34, 37, 47, 51, 60, 73, 81, 83, 100, 121, 123, 125, 152, 171, 185, 203, 230, 244, 252, 264, 275, 282, 311, 484, 486, 486, 492, 514, 552], "q = (1, 0, 0)": [-17, 27, 30, 33, 55, 57, 66, 80, 82, 94, 97, 103, 142, 146, 169, 182, 210, 242, 245, 253, 258, 276, 298, 312, 479, 490, 499, 504, 510, 524], "q = (1/2, 1/2, 0)": [15, 38, 44, 44, 64, 71, 74, 89, 96, 96, 116, 120, 144, 160, 166, 202, 210, 226, 238, 239, 261, 267, 276, 310, 484, 484, 492, 502, 508, 537], "q = (1/2, 1/2, 1/2)": [30, 44, 52, 56, 59, 60, 77, 81, 88, 107, 128, 130, 134, 147, 167, 187, 208, 229, 234, 254, 261, 265, 271, 315, 480, 494, 497, 500, 506, 522]}, "dispersion_cm-1": {"(ζ, 0, 0)": {"ζ = 0": [0, 0, 0, 54, 60, 64, 77, 78, 82, 103, 108, 115, 141, 171, 189, 198, 209, 209, 227, 248, 252, 265, 289, 323, 479, 485, 492, 500, 515, 534], "ζ = 1/2*": [14, 25, 40, 44, 45, 60, 75, 78, 82, 96, 112, 113, 128, 168, 172, 180, 214, 231, 237, 244, 261, 275, 290, 315, 482, 485, 496, 503, 513, 530], "ζ = 1": [-17, 27, 30, 33, 55, 57, 66, 80, 82, 94, 97, 103, 142, 146, 169, 182, 210, 242, 245, 253, 258, 276, 298, 312, 479, 490, 499, 504, 510, 524]}, "(0, ζ, 0)": {"ζ = 0": [0, 0, 0, 54, 60, 64, 77, 82, 95, 108, 115, 115, 121, 171, 189, 198, 209, 209, 227, 251, 252, 263, 286, 320, 479, 485, 488, 506, 515, 536], "ζ = 1/2*": [-10, 36, 39, 55, 62, 66, 75, 88, 91, 101, 114, 127, 148, 158, 159, 210, 211, 215, 235, 249, 255, 261, 282, 311, 479, 487, 495, 504, 506, 533], "ζ = 1": [-17, 27, 30, 33, 55, 57, 66, 80, 82, 94, 97, 103, 142, 146, 169, 182, 210, 242, 245, 253, 258, 276, 298, 312, 479, 490, 499, 504, 510, 524]}, "(0, 0, ζ)": {"ζ = 0": [0, 0, 0, 54, 60, 64, 77, 77, 82, 100, 108, 115, 120, 189, 189, 198, 209, 209, 227, 248, 252, 263, 287, 330, 479, 485, 488, 492, 515, 553], "ζ = 1/4*": [-15, 24, 29, 51, 62, 69, 71, 76, 92, 93, 100, 116, 128, 170, 184, 189, 201, 232, 240, 242, 249, 276, 284, 321, 481, 486, 488, 492, 515, 552], "ζ = 1/2": [-38, 34, 37, 47, 51, 60, 73, 81, 83, 100, 121, 123, 125, 152, 171, 185, 203, 230, 244, 252, 264, 275, 282, 311, 484, 486, 486, 492, 514, 552]}}, "density_of_states": {"bin_width_cm-1": 40, "percent_of_modes": [6, 16, 14, 8, 7, 9, 12, 5, 0, 0, 0, 2, 15, 3], "percent_imaginary": 1.5}, "mean_frequency_cm-1": null, "zero_point_energy_meV_per_atom": null, "vibrational_entropy_J_per_K_mol_atoms": null, "isochoric_heat_capacity_J_per_K_mol_atoms": null}, "ground_state": {"method": "r²SCAN", "program": "our DFT code", "energy_above_hull_meV_per_atom": 0, "magnetic_order": "none"}, "notes_on_the_results": {"notes": ["There are imaginary modes at 3 of the 6 wavevectors that were calculated. The lowest calculated mode is 49i cm⁻¹ at q = (1, 0, 1/2). It has 53% of its kinetic energy on Ag and 47% on F, and moves the atoms mostly along b. F moves furthest. So the crystal would distort at 0 K, unless zero-point motion prevents it. Heat can make such a structure stable, which harmonic phonons can't show.", "The sums over the modes don't count as values, since they need every mode to be real. With every imaginary mode, which is 1.5% of all, taken as a real one of the same size, the sums over the zone give a mean frequency of 218 cm⁻¹, a zero-point energy of 40.6 meV per atom, and at 298 K an entropy of 33.7 and a heat capacity of 22.0 J/(K·mol of atoms). The lowest gap in the spectrum runs from 298 to 308 cm⁻¹."]}, "run_times": {"this_property": ["Our DFT code, r²SCAN single point, 23 runs (10 atoms, 192 k-points): 20 to 46 s each on 4 vCPUs (AMD EPYC), summing to 11 min.", "Our DFT code, r²SCAN single point, 64 runs (20 atoms, 96 k-points): 13 to 23 s each on 16 vCPUs (AMD EPYC), summing to 19 min.", "Our DFT code, r²SCAN DFPT permittivity and Born charges with their ground state (10 atoms, 180 k-points, further k-points of its own for the field's response): 52 s on 16 vCPUs (AMD EPYC).", "phonopy, phonon spectrum and thermal properties from given force constants (10 atoms): 5 s on 4 vCPUs (AMD EPYC).", "phonopy, phonon density of states from given force constants (10 atoms): 3 s on 4 vCPUs (AMD EPYC).", "phonopy, phonon dispersion from given force constants (10 atoms): 2 s on 4 vCPUs (AMD EPYC).", "Together these used 5.9 vCPU-hours."]}}